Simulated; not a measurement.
{"material": "amorphous La₂Si₂O₇", "defect": "Al in place of La", "method": "These results are calculated by density functional theory, in the hybrid HSE06 unless a key names another functional. The film is modelled by 6 periodic cells, with no surface, which were chosen from 8 for a low energy, a wide gap and few dangling bonds. First the learned potential PET-MAD-S 1.6 quenched them from the melt at about 70 K/ps, with springs to keep hot anions from pairing. r²SCAN then aged each by keeping whichever of over 100 local disturbances lowered it, and r²SCAN+rVV10 relaxed it to zero stress. Plain r²SCAN then relaxed its atoms once more. Each site is a random La atom of a cell. The film only relaxes about the defect, and isn't melted or annealed with it, so an impurity that was there during growth may be bonded otherwise. Our plane-wave PAW DFT code relaxed each charge at fixed volume and spin, first in r²SCAN (500 eV) from distorted starts and from the neighbouring charges' structures, and then in HSE06 (450 eV) from the best of those, at Γ. Spin–orbit coupling and zero-point motion are left out. Charged cells have Kumagai and Oba's correction, and vertical levels that of Gake et al., both in our own code, with the film's dielectric constants from perturbation theory in r²SCAN, at Γ in one to three of its cells.", "known_error": "In our tests, mostly on vacancies, H and main-group guests in oxides and nitrides, a site's thermodynamic level in HSE06 moved by 0.05 eV in VASP at the same structures (root mean square), by 0.2 in a cell four times as large, and by 0.2 with 60% more starts, which moved a mean of six sites by 0.1. Most hardly moved, and a few by 1 eV or more. Those starts moved HSE06's vertical levels by 0.4 eV, and formation energies in both HSE06 and r²SCAN by 0.2, apart from two sites in Si₃N₄. Where we compared them, HSE06's gaps of such cells lay from about 1.5 eV under measured ones (SiO₂ and AlN) to about 1 over (Nb₂O₅), so whether a level near an edge is in a real film's gap isn't settled.", "check_against_measurements": "In HSE06, eleven vertical levels in amorphous oxides were 0.9 eV from measured absorption, photoemission and detrapping energies (root mean square), which misses our bar of 0.6, though an absorption also has the attraction that these leave out. The error in a change was 1.2 eV, against 2.1 for predicting none. HSE06's thermodynamic levels in two silicate glasses failed against redox potentials in melts: under 80% of pairs were in order, and changes were worse than predicting none. A melt compensates each charge and these cells don't, and the errors follow the defect's charge, by about 1 eV for each unit.", "definitions": "A level is the Fermi level at which two relaxed charges are equal in energy, whatever barrier lies between them. A vertical level keeps the atoms of its first charge, and has no attraction between electron and hole. Each method's edges are its own highest filled and lowest empty levels of the same cell with nothing added. They can be tail states, and they and the film's own traps can lie on the miscoordinated atoms that a fast quench leaves. U is the level at which a charge gains an electron less that at which it loses one. It is given only at sites where every carrier is on or beside the defect, and the spin on the Al changes in both steps with no bond between anions made or broken, so its mean needn't be the difference of the mean levels. A carrier counts as spread if under about half of it lies in a sphere of 15 atoms' volume. So small a cell can't hold a shallow, hydrogen-like state. A state with no unpaired electron is spin-restricted. Each method has its own state of each charge, which is the lowest that it found, except that one with a spread carrier has to be 0.7 eV lower to count, and one with a carrier trapped elsewhere 0.5 eV. Charges that weren't tried can be lower, as the film itself can trap further carriers. A bond is any contact within 0.45 Å of the covalent radii's sum that no third atom bridges at over 80°. Formation energies have the Fermi level at the method's own valence edge, and exchange atoms with fcc Al and double hcp La. They leave out what the glass itself gained, where undoing the defect shows a gain. If the Al held all the change, its formal valence would be the charge plus 3. An atom's spin or share is that in its Voronoi cell.", "charges_tried": ["+1", "0", "−1"], "site": "1 of 6", "place_angstrom": [9.17, 8.69, 0.76], "bonds_of_the_La_that_was_there_in_r2scan": "O at 2.36, O at 2.38, O at 2.46, O at 2.46, O at 2.51, O at 2.88, O at 3.06, O at 3.08 Å", "the_host_cells_atoms_by_number_of_bonds_in_r2scan": {"La": {"6": 1, "7": 9, "8": 8, "9": 2}, "O": {"2": 4, "3": 41, "4": 25}, "Si": {"4": 20}}, "structure_before_relaxing_made_from_the_r2scan_host": {"lattice_angstrom": [[11.653, -0.298, -0.091], [-0.302, 11.568, 0.179], [-0.093, 0.178, 11.72]], "positions_angstrom": {"La1": [3.05, 7.36, 1.51], "La2": [6.47, 0.7, 4.07], "La3": [3.47, 11.09, 6.94], "La4": [6.36, 5.7, 11.92], "La5": [8.95, 8.42, 9.09], "La6": [4.01, 3.7, 6.88], "La7": [3.03, 3.12, 10.58], "La8": [7.84, 4.84, 3.77], "La9": [9.63, 1.43, 6.59], "La10": [5.71, 7.01, 6.27], "La11": [8.57, 8.97, 4.64], "La12": [1.83, 1.69, 4.44], "La13": [5.5, 8.92, 10.52], "La14": [0.8, 5.25, 5.15], "La15": [1.0, 9.19, 10.08], "La16": [8.25, 2.03, 0.75], "La17": [0.55, 9.43, 4.1], "La18": [9.4, 4.16, 9.6], "La19": [11.39, 0.55, 10.9], "O20": [3.84, 5.47, 2.42], "O21": [8.76, 4.33, 6.16], "O22": [4.44, 1.96, 8.68], "O23": [2.73, 4.1, 4.5], "O24": [10.22, 10.45, 3.8], "O25": [8.05, 2.73, 8.0], "O26": [0.82, 5.03, 11.79], "O27": [10.61, 6.12, 10.33], "O28": [3.31, 9.56, 11.32], "O29": [4.71, 10.83, 9.09], "O30": [1.0, 10.98, 5.93], "O31": [3.72, 4.87, 9.14], "O32": [5.69, 11.17, 6.44], "O33": [7.97, -0.02, 8.05], "O34": [0.23, 3.85, 2.39], "O35": [10.78, 2.97, 7.98], "O36": [6.52, 0.99, 10.16], "O37": [7.56, 9.22, 2.39], "O38": [1.23, 7.6, 6.42], "O39": [7.45, 6.61, 2.19], "O40": [8.63, 6.14, 8.18], "O41": [8.06, 11.12, 5.7], "O42": [10.46, 9.49, 10.63], "O43": [6.14, 7.95, 4.11], "O44": [10.28, 7.98, 2.83], "O45": [1.17, 2.32, 9.37], "O46": [5.41, 7.98, 1.34], "O47": [3.39, 6.13, 6.46], "O48": [8.51, 0.49, 2.81], "O49": [10.4, 10.99, 7.6], "O50": [1.55, 3.96, 7.16], "O51": [1.65, 11.4, 3.25], "O52": [1.45, 2.31, 0.5], "O53": [10.66, 6.03, 1.2], "O54": [1.34, 11.13, 11.65], "O55": [3.66, 11.09, 1.59], "O56": [4.09, 11.18, 4.22], "O57": [7.81, 4.11, 11.17], "O58": [0.66, 1.55, 6.87], "O59": [7.17, 2.53, 5.49], "O60": [6.12, 1.41, 1.72], "O61": [10.69, 6.03, 6.61], "O62": [3.95, 0.71, 10.83], "O63": [10.16, -0.5, 1.01], "O64": [0.85, 6.93, 3.27], "O65": [4.82, 3.41, 0.33], "O66": [7.3, 9.07, 7.2], "O67": [8.18, 6.73, 5.61], "O68": [11.04, 1.25, 2.76], "O69": [9.22, 3.16, 2.77], "O70": [10.53, 2.89, 11.73], "O71": [5.28, 4.91, 4.62], "O72": [1.35, 10.97, 8.48], "O73": [6.67, 3.88, 2.0], "O74": [4.08, 6.75, 11.0], "O75": [11.21, 8.07, 8.29], "O76": [10.62, 8.46, 5.73], "O77": [5.19, 7.18, 8.74], "O78": [3.65, 8.7, 6.68], "O79": [7.6, 7.63, 10.94], "O80": [2.58, 7.3, 8.74], "O81": [3.49, 1.66, 5.88], "O82": [9.09, 1.1, 10.24], "O83": [4.41, 2.93, 3.01], "O84": [7.55, 10.25, 10.46], "O85": [6.26, 4.59, 7.09], "O86": [11.2, 2.86, 4.73], "O87": [2.76, 9.1, 3.09], "O88": [10.27, 5.47, 3.82], "O89": [0.98, 7.61, 11.83], "Si90": [9.04, 5.86, 6.67], "Si91": [5.41, 2.85, 1.72], "Si92": [0.38, 3.47, 0.78], "Si93": [0.31, 11.45, 7.35], "Si94": [5.01, 0.74, 9.56], "Si95": [6.53, 7.95, 2.53], "Si96": [10.01, -0.03, 2.56], "Si97": [7.11, 10.66, 6.96], "Si98": [7.39, 3.51, 6.77], "Si99": [7.89, 0.19, 9.69], "Si100": [11.33, 7.54, 6.81], "Si101": [3.9, 6.44, 9.42], "Si102": [0.68, 2.85, 7.93], "Si103": [2.75, 7.46, 7.09], "Si104": [-0.1, 6.41, 11.7], "Si105": [10.93, 6.48, 2.76], "Si106": [3.11, 10.69, 3.06], "Si107": [4.08, 4.46, 3.64], "Si108": [2.93, 11.05, 11.85], "Si109": [10.71, 2.8, 3.18], "Al110": [9.17, 8.69, 0.76]}}, "gap_in_hse06_ev": 6.17, "gap_in_r2scan_ev": 4.92, "levels": [{"charges": "+1/0", "above_valence_edge_in_hse06_ev": 1.07, "below_conduction_edge_in_hse06_ev": 5.1, "above_valence_edge_in_r2scan_ev": 0.32, "notes_on_hse06": ["Here a carrier lies mainly on the film's atoms beyond the defect's first neighbours at charge +1, in a trap that the film has anyway or that the defect made."]}, {"charges": "0/−1", "above_valence_edge_in_hse06_ev": 5.81, "below_conduction_edge_in_hse06_ev": 0.36, "above_valence_edge_in_r2scan_ev": 4.94}], "vertical_levels": [{"from_charge": "−1", "to_charge": "0", "above_valence_edge_in_hse06_ev": 2.13, "below_conduction_edge_in_hse06_ev": 4.04}], "states_in_hse06": [{"charge": "+1", "unpaired_electrons": 1, "carriers": "some trapped elsewhere in the film", "lowest_of_the_charges_tried_at_fermi_levels": "below 1.07 eV", "formation_energy_in_r2scan_ev": 1.82, "correction_included_in_hse06_ev": -0.14, "bonds_of_the_added_Al": "O at 1.74, O at 1.78, O at 1.78, O at 1.82 Å", "atoms_with_most_spin": [{"atom": "O79", "spin": 0.94, "from_the_added_atom_angstrom": 4.0, "bonds": "La at 2.44, La at 2.49, La at 2.55 Å"}], "other_minima": [{"uncorrected_energy_over_this_in_hse06_ev": 0.06, "unpaired_electrons": 1}, {"uncorrected_energy_over_this_in_hse06_ev": 0.44, "unpaired_electrons": 1}], "unpaired_electrons_tried_in_either_method": [1], "starts": {"HSE06": 4, "r²SCAN": 10}, "largest_force_ev_per_angstrom": 0.034, "relaxed_positions_of_atoms_that_moved_over_0.15_angstrom": {"La1": [3.38, 7.55, 1.45], "La4": [6.21, 5.39, 11.63], "La8": [7.83, 5.17, 3.49], "La13": [5.4, 8.99, 10.31], "La14": [1.03, 5.35, 5.22], "La15": [0.96, 9.06, 10.19], "La18": [9.5, 4.27, 9.59], "La19": [11.41, 0.57, 10.7], "O21": [8.69, 4.4, 6.0], "O22": [4.47, 2.1, 8.81], "O23": [2.88, 4.14, 4.57], "O24": [10.18, 10.26, 3.71], "O25": [8.13, 2.92, 7.99], "O26": [0.92, 4.8, 11.73], "O27": [10.86, 6.11, 10.37], "O29": [4.61, 10.94, 8.99], "O32": [5.71, 10.99, 6.35], "O33": [7.88, 0.12, 7.98], "O34": [0.31, 3.63, 2.37], "O37": [8.31, 8.89, 1.37], "O39": [7.3, 6.44, 1.57], "O42": [10.37, 9.44, 10.9], "O43": [6.75, 8.19, 3.43], "O44": [11.03, 8.36, 1.89], "O46": [5.68, 8.36, 0.94], "O48": [8.5, 0.34, 2.67], "O49": [10.41, 11.04, 7.83], "O52": [1.38, 2.1, 0.44], "O53": [10.94, 5.78, 1.27], "O57": [7.83, 3.95, 11.03], "O59": [7.15, 2.42, 5.6], "O61": [10.65, 6.09, 6.45], "O63": [10.44, -0.49, 1.07], "O64": [0.56, 6.98, 3.56], "O67": [8.03, 6.78, 5.7], "O68": [10.93, 1.18, 3.16], "O69": [9.3, 3.3, 2.84], "O71": [5.39, 5.23, 4.47], "O73": [6.76, 3.82, 1.86], "O77": [5.16, 7.08, 8.63], "O79": [7.29, 7.28, 10.42], "O82": [9.04, 0.94, 10.29], "O83": [4.56, 3.05, 3.09], "O84": [7.46, 10.13, 10.17], "O86": [11.31, 3.13, 4.75], "O88": [9.58, 6.72, 3.39], "O89": [1.28, 7.4, 11.86], "Si92": [0.38, 3.3, 0.77], "Si95": [7.01, 8.03, 1.83], "Si104": [0.13, 6.27, 11.74], "Si105": [10.91, 6.84, 2.49], "Al110": [9.93, 9.31, 0.87]}}, {"charge": "0", "unpaired_electrons": 0, "lowest_of_the_charges_tried_at_fermi_levels": "above 1.07 eV and below 5.81 eV", "formation_energy_in_r2scan_ev": 2.14, "bonds_of_the_added_Al": "O at 1.75, O at 1.77, O at 1.78, O at 1.81 Å", "other_minima": [{"uncorrected_energy_over_this_in_hse06_ev": 0.12, "unpaired_electrons": 0}], "unpaired_electrons_tried_in_either_method": [0], "starts": {"HSE06": 3, "r²SCAN": 11}, "largest_force_ev_per_angstrom": 0.017, "relaxed_positions_of_atoms_that_moved_over_0.15_angstrom": {"La1": [3.32, 7.56, 1.42], "La4": [6.31, 5.52, 11.64], "La5": [8.95, 8.16, 9.53], "La8": [7.8, 5.11, 3.57], "La13": [5.5, 8.92, 10.37], "La14": [1.04, 5.39, 5.27], "La19": [11.4, 0.57, 10.74], "O20": [3.67, 5.61, 2.47], "O21": [8.72, 4.37, 6.01], "O22": [4.5, 2.07, 8.79], "O23": [2.88, 4.15, 4.6], "O26": [0.75, 4.86, 11.65], "O27": [10.6, 6.2, 10.46], "O34": [0.31, 3.67, 2.34], "O37": [8.27, 8.92, 1.52], "O39": [7.21, 6.48, 1.78], "O40": [8.73, 5.98, 8.22], "O42": [10.39, 9.42, 11.03], "O43": [6.66, 8.33, 3.56], "O44": [10.97, 8.39, 2.0], "O46": [5.61, 8.38, 1.05], "O49": [10.45, 11.14, 7.77], "O52": [1.4, 2.18, 0.42], "O53": [10.87, 5.82, 1.33], "O57": [7.83, 3.94, 11.04], "O61": [10.64, 6.12, 6.48], "O63": [10.41, -0.46, 1.12], "O64": [0.54, 7.0, 3.61], "O67": [8.03, 6.76, 5.76], "O68": [10.96, 1.22, 3.17], "O69": [9.32, 3.32, 2.85], "O70": [10.49, 2.75, 11.75], "O71": [5.37, 5.24, 4.49], "O73": [6.78, 3.82, 1.87], "O76": [10.65, 8.6, 5.79], "O77": [5.05, 7.09, 8.57], "O79": [7.18, 7.32, 10.53], "O83": [4.53, 3.1, 3.06], "O84": [7.53, 10.11, 10.19], "O86": [11.36, 3.18, 4.73], "O88": [9.55, 6.69, 3.49], "O89": [1.16, 7.44, 11.82], "Si95": [6.93, 8.08, 1.96], "Si105": [10.86, 6.85, 2.58], "Si107": [4.13, 4.62, 3.65], "Al110": [9.88, 9.33, 0.97]}}, {"charge": "−1", "unpaired_electrons": 1, "carriers": "on or beside the defect", "lowest_of_the_charges_tried_at_fermi_levels": "above 5.81 eV", "formation_energy_in_r2scan_ev": 7.08, "correction_included_in_hse06_ev": 0.32, "bonds_of_the_added_Al": "O at 1.77, O at 1.80, O at 1.81, La at 3.39 Å", "atoms_with_most_spin": [{"atom": "Al110", "spin": 0.58}, {"atom": "La5", "spin": 0.12, "from_the_added_atom_angstrom": 3.4, "bonds": "O at 2.30, O at 2.37, O at 2.53, O at 2.54, O at 2.54, O at 2.64, Al at 3.39 Å"}], "unpaired_electrons_tried_in_either_method": [1], "starts": {"HSE06": 3, "r²SCAN": 15}, "largest_force_ev_per_angstrom": 0.034, "relaxed_positions_of_atoms_that_moved_over_0.15_angstrom": {"La5": [9.15, 8.16, 9.85], "La11": [8.52, 9.0, 4.85], "La19": [11.4, 0.41, 10.95], "O24": [10.18, 10.49, 3.98], "O32": [5.67, 11.5, 6.51], "O37": [7.89, 9.02, 2.31], "O39": [7.36, 6.45, 2.26], "O40": [8.66, 6.07, 8.33], "O42": [10.75, 9.76, 10.56], "O43": [6.29, 8.09, 4.07], "O44": [10.41, 8.08, 2.61], "O49": [10.42, 11.06, 7.43], "O53": [10.83, 5.88, 1.26], "O63": [10.25, -0.9, 1.21], "O66": [7.03, 9.16, 6.97], "O67": [8.13, 6.77, 5.76], "O68": [10.98, 1.18, 2.62], "O77": [5.09, 7.14, 8.62], "O79": [7.21, 7.33, 10.78], "O82": [9.09, 0.94, 10.35], "O84": [7.56, 10.09, 10.32], "O88": [10.2, 5.63, 3.82], "Si95": [6.67, 7.91, 2.49], "Al110": [9.4, 8.95, 1.38]}}]}